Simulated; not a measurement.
{"formula": "GeF4", "space_group": "I4/mmm", "property": "relaxed structure and formation energy", "method": {"name": "r²SCAN+rVV10", "program": "dft", "known_error": "On layered crystals in our tests, it missed measured formation enthalpies by 0.08 eV per atom and volumes by 1.9% on average; but in 131 F-rich crystals, r²SCAN+rVV10, mostly without a U, made every volume smaller than the measured one, by 6% on average. Its competing phases and elements may have used any of our builds. Put on one zero, their energies agreed within 0.13 meV per atom in nine of ten, but about one magnetic run in fifty ended in another state."}, "notes": ["A learned potential took the relaxation's first steps, and DFT finished it. No distortion of lower symmetry was looked for, except any that an order of spins or orbitals brings, so the crystal may be unstable against one.", "The hull is built from a list of measured and predicted phases of these elements, in the same method. Most of those were relaxed by a learned potential and then loosely by DFT, which in a few left the potential's cell as it was.", "A label such as F1 counts that element's sites, in the structure's order.", "The formation energy is relative to diamond Ge and F₂ molecules.", "The gap of a halide in r²SCAN+rVV10 is typically 25 to 35% too narrow, by our tests."], "values": {"formation_energy_eV_per_atom": -2.56, "energy_above_hull_meV_per_atom": 18, "cohesive_energy_eV_per_atom": 4.08, "band_gap_eV": 4.87, "gap_is_direct": false, "least_direct_gap_eV": 5.14, "density_g_per_cm3": 4.44, "volume_Å3_per_atom": 11.13, "magnetic_order": "none", "dimensions_of_bonding": 2, "is_polar": false, "nearest_neighbours_Å": {"Ge–F": 1.7}, "neighbours": {"Ge": "6 F (2 at 1.70 and 4 at 1.88 Å)", "F1": "2 Ge at 1.88 Å (180° apart)", "F2": "1 Ge at 1.70 Å"}, "shortest_distances_of_other_pairs_Å": {"Ge–Ge": 3.76}, "lowest_mixture_of_other_formulas": [{"formula": "GeF3", "space_group": "P4_2/mcm", "share_of_atoms": 0.8, "formation_energy_eV_per_atom": -2.427, "structure_is_by_analogy": true}, {"formula": "F2", "space_group": "Cmce", "share_of_atoms": 0.2, "formation_energy_eV_per_atom": -0.092, "structure_is_from": "the Materials Project"}], "energy_above_that_mixture_meV_per_atom": -600}, "measured": ["Measured on GeF4 (I-43m): density 3.148 g/cm³ (solid).", "Measured on GeF4 (phase not stated): density 3.148 g/cm³ (78 K).", "Measured on GeF4 (I-43m): volume 16.50 Å³/atom (diffraction)."], "structure": {"cell": {"a": 3.763, "c": 7.856}, "sites": [["Ge", "2a", 0, 0, 0], ["F", "4c", 0, 0.5, 0], ["F", "4e", 0, 0, 0.2158]], "relaxed_in": "r²SCAN+rVV10", "before_relaxation": {"source": "a calculated one from the Alexandria database", "space_group": "I4/mmm", "cell": {"a": 3.845, "c": 8.695}, "sites": [["Ge", "2a", 0, 0, 0], ["F", "4c", 0, 0.5, 0], ["F", "4e", 0, 0, 0.197]]}}, "notes_on_the_results": {"notes": ["Through its 6 F, Ge shares corners with 4 Ge (Ge–F–Ge 180°).", "The strongest bonds, judged by their lengths, form layers, and the shortest contact between those is F–F at 2.71 Å.", "The crystal lies 18 meV per atom above another structure of this formula, one from our own calculations in space group Cmce. That structure has a formation energy of −2.577 eV per atom and 11.5 Å³ per atom, and is listed with 10 atoms in its primitive cell. On its own mesh of k-points, that structure's gap is 5.5 eV in r²SCAN+rVV10.", "Another structure of this formula, a measured one (COD 1530188) in space group I-43m, made of separate GeF₄ molecules, lies 8 meV per atom above the crystal.", "No moments survive from a start with parallel spins.", "The band gap is indirect, from the zone-boundary point k = (0.5, 0.5, 0) to Γ. The least direct gap lies at Γ. Here k is in the reciprocal axes of the conventional cell."]}, "run_times": {"relaxation_and_ground_state": ["The learned potential PET-MAD, first guess at the structure, which DFT may not use (5 atoms): 14 s on 4 vCPUs (AMD EPYC).", "r²SCAN+rVV10 single point (5 atoms, 147 k-points, spin-polarised): 5 s on 4 vCPUs (AMD EPYC).", "r²SCAN+rVV10 relaxation, 2 runs (5 atoms): 7 s (147 k-points, 7 steps) and 8 s (800 k-points, 2 steps) on 4 vCPUs (AMD EPYC).", "r²SCAN+rVV10 single point with band energies, 3 runs (5 atoms, 147 k-points): from 4 s (bands at 17 k-points) to 5 s (bands at 112 k-points) on 4 vCPUs (AMD EPYC), summing to 13 s.", "Together these used 3.1 vCPU-minutes."]}}